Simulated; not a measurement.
{"formula": "InHf4S8", "space_group": "R-3m", "property": "relaxed structure and formation energy", "method": {"name": "r²SCAN+rVV10", "program": "dft"}, "notes": ["A learned potential took the relaxation's first steps, and DFT finished it. No distortion of lower symmetry was looked for, except any that an order of spins or orbitals brings, so the crystal may be unstable against one.", "The values with spin–orbit coupling rest on a further run, with no atom moved. All the others leave it out.", "The hull is built from a list of measured and predicted phases of these elements, in the same method. Most of those were relaxed by a learned potential and then loosely by DFT, which in a few left the potential's cell as it was.", "In our tests the cohesive energies of 22 transition metals missed by 0.4 eV per atom on average, and a compound carries its elements' errors in proportion.", "The states at the Fermi level are averaged over about 0.1 eV.", "A label such as Hf1 counts that element's sites, in the structure's order.", "The formation energy is relative to fcc In, hcp Hf and orthorhombic S₈.", "Our list of phases has no other structure of this formula, so none was compared."], "structure": {"cell": {"a": 7.199, "c": 22.08}, "sites": [["In", "3a", 0, 0, 0], ["Hf", "3b", 0, 0, 0.5], ["Hf", "9d", 0.5, 0, 0.5], ["S", "6c", 0, 0, 0.2328], ["S", "18h", 0.1665, 0.8335, 0.5672]], "relaxed_in": "r²SCAN+rVV10", "before_relaxation": {"source": "a calculated one from the Alexandria database", "space_group": "R-3m", "cell": {"a": 7.233, "c": 23.106}, "sites": [["In", "3a", 0, 0, 0], ["Hf", "3b", 0, 0, 0.5], ["Hf", "9d", 0.5, 0, 0.5], ["S", "6c", 0, 0, 0.23], ["S", "18h", 0.1664, 0.8336, 0.5644]]}}, "values": {"formation_energy_eV_per_atom": -1.627, "energy_above_hull_meV_per_atom": 40, "cohesive_energy_eV_per_atom": 5.78, "band_gap_eV": 0.0, "states_at_fermi_level_per_eV_per_atom": 0.31, "unenhanced_sommerfeld_coefficient_mJ_per_K2_per_mol_of_atoms": 0.73, "density_g_per_cm3": 5.46, "volume_Å3_per_atom": 25.41, "magnetic_order": "none", "formation_energy_with_spin_orbit_eV_per_atom": -1.623, "band_gap_with_spin_orbit_eV": 0.0, "states_at_fermi_level_with_spin_orbit_per_eV_per_atom": 0.31, "dimensions_of_bonding": 3, "is_polar": false, "nearest_neighbours_Å": {"Hf–S": 2.54, "In–S": 3.03}, "neighbours": {"In": "6 S at 3.03 Å", "Hf1": "6 S at 2.55 Å [HfS₆ octahedron]", "Hf2": "6 S (2 at 2.54 and 4 at 2.55 Å) [HfS₆ octahedron]", "S1": "3 Hf at 2.54 Å", "S2": "3 Hf at 2.55 Å and 1 In at 3.03 Å"}, "shortest_distances_of_other_pairs_Å": {"Hf–Hf": 3.6}, "lowest_mixture_of_other_formulas": [{"formula": "HfS2", "space_group": "P-3m1", "share_of_atoms": 0.923, "formation_energy_eV_per_atom": -1.806, "structure_is_from": "the Materials Project"}, {"formula": "In", "share_of_atoms": 0.077}], "energy_above_that_mixture_meV_per_atom": 40}, "notes_on_the_results": {"notes": ["Through its 6 S, In shares edges with 6 Hf, and corners with 6 Hf. Through its 6 S, Hf1 shares edges with 6 Hf, and corners with 6 In. Through its 6 S, Hf2 shares edges with 2 In and 6 Hf.", "The relaxed crystal is itself among the listed phases, one from Alexandria.", "No lower state came from starting with parallel spins."], "on_the_method": {"known_error": "On compounds with a large volume per atom in our tests, it missed measured formation enthalpies by 0.06 eV per atom and volumes by 1.7% on average. Its competing phases and elements may have used any of our builds. Put on one zero, their energies agreed within 0.13 meV per atom in nine of ten, but about one magnetic run in fifty ended in another state."}}, "run_times": {"relaxation_and_ground_state": ["The learned potential PET-MAD, first guess at the structure, which DFT may not use (13 atoms): 11 s on 4 vCPUs (Intel Xeon).", "r²SCAN+rVV10 single point, 2 runs (13 atoms): 10 s (100 k-points, light settings) and 19 s (25 k-points, spin-polarised) on 4 vCPUs (AMD EPYC).", "r²SCAN+rVV10 single point, 2 runs (13 atoms, 100 k-points, spin-polarised, light settings): 9 to 10 s each on 16 vCPUs (AMD EPYC).", "r²SCAN+rVV10 relaxation, 2 runs (13 atoms): 13 s (100 k-points, 5 steps) and 14 s (320 k-points, 3 steps) on 16 vCPUs (AMD EPYC).", "r²SCAN+rVV10 single point with band energies (13 atoms, 196 k-points, bands at 90 k-points): 13 s on 16 vCPUs (AMD EPYC).", "r²SCAN+rVV10 single point with density of states (13 atoms, 4×4×4 k-mesh, 8×8×8 k-mesh for the density of states): 11 s on 16 vCPUs (AMD EPYC).", "r²SCAN+rVV10+SOC single point with density of states (13 atoms, 4×4×4 k-mesh, 8×8×8 k-mesh for the density of states): 31 s on 16 vCPUs (AMD EPYC).", "Together these used 30 vCPU-minutes."]}}